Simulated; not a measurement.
{"formula": "Y2CoRu3", "space_group": "R-3m", "property": "surface energy and work function", "of": {"face": "(0 0 0 1)", "termination": "half a plane of Co, with Y at 0.54 Å beneath it as cut"}, "method": {"name": "r²SCAN on a slab", "program": "dft", "known_error": "In our r²SCAN tests on four faces of Fe and Ni, work functions were 0.25 to 1.0 eV too low, and Fe's mean surface energy matched measurement; other magnets' are untested."}, "notes": ["Those differ slightly, which adds to the error of any difference between the runs, and can by itself fail a check.", "The slab was started in the crystal's magnetic order, and no other was tried at the face.", "The surface stress is rough: in our test on one face of a metal, it went from 0.8 to 1.9 N/m with the mesh and the thickness.", "The moments are sizes, for each element's outermost atoms, however deep those lie. Each is within a sphere whose radius is about 0.4 of its atom's shortest bond, so a change in that bond at the face changes the value by that alone.", "The cut leaves half of one plane on each side, and a face that ends in a whole plane can have very different values.", "The cut breaks 24.9 Y–Ru (3.08 Å), 12.5 Co–Ru (2.62 Å), 12.5 Y–Co (3.09 Å) and 12.5 Y–Y (3.23 Å) bonds per nm², for the two new faces together.", "The slab is bare and stoichiometric. A learned potential (PET-OMat) chose its cut and starting positions, from which r²SCAN relaxed it. A reconstruction may have been missed, and no other thickness was tried.", "The remaining notes are on the crystal's structure and ground state.", "r²SCAN puts the magnetic metals Cr, Fe and Co too low in energy beside many of their compounds, so one that has been made can seem unstable, most of all where that element is among its competing phases.", "r²SCAN can give a metal moments that are too large, or that the real one lacks, and can choose the wrong order."], "values": {"surface_energy_J_per_m2": 1.83, "work_function_eV": 2.71, "tensile_surface_stress_averaged_over_directions_N_per_m": 3.2, "outer_atoms_move_out_from_slab_middle_A": {"Co": -0.27}, "moment_within_spheres_of_topmost_atoms_μB": {"Co": 1.77}, "their_moment_within_spheres_in_the_crystal_μB": {"Co": 1.6}}, "structure": {"cell": {"a": 5.273, "c": 12.816}, "sites": [["Y", "6c", 0, 0, 0.3756], ["Co", "3a", 0, 0, 0], ["Ru", "9d", 0.5, 0, 0.5]], "relaxed_in": "r²SCAN", "starting_structure": "a calculated one from the Materials Project", "slab": {"atoms": 36, "thickness_A": 12.8, "surface_cell": {"a": 5.27, "b": 9.13, "gamma": 90.0}}}, "ground_state": {"method": "r²SCAN", "program": "dft", "energy_above_hull_meV_per_atom": 12, "magnetic_order": "ferromagnetic"}, "notes_on_the_results": {"notes": ["Another cut of this face gives 1.87 J/m², as the mean of its two sides."]}, "run_times": {"this_property": ["The learned potential PET-OMat, first guess at the structure, which DFT may not use (6 atoms): 8 s on 4 vCPUs (AMD EPYC).", "The learned potential PET-OMat, screening and relaxations of candidate slabs, 3 runs (at most 96 atoms): from 35 s (1 face) to 3.1 min (12 faces) on 16 vCPUs, summing to 4.3 min.", "r²SCAN relaxation in a fixed cell, 3 runs (spin-polarised, cell with vacuum): from 38 s (18 atoms, 49 k-points, 4 steps) to 7.7 min (36 atoms, 28 k-points, 9 steps) on 16 vCPUs, summing to 9.1 min.", "r²SCAN single point (18 atoms, 121 k-points, spin-polarised, cell with vacuum): 6.9 min on 4 vCPUs (Intel Xeon Platinum 8259CL).", "r²SCAN single point, 3 runs (spin-polarised): from 84 s (6 atoms, 2,178 k-points) to 3.9 min (18 atoms, 121 k-points, cell with vacuum) on 16 vCPUs (Intel Xeon), summing to 8.4 min.", "r²SCAN single point, 2 runs (6 atoms, 1,936 k-points, spin-polarised): 53 s to 4.5 min each on 4 vCPUs.", "r²SCAN single point, 3 runs (spin-polarised): from 80 s (12 atoms, 1,056 k-points) to 3.0 min (36 atoms, 66 k-points, cell with vacuum) on 16 vCPUs (AMD EPYC), summing to 5.8 min.", "r²SCAN single point (12 atoms, 1,188 k-points, spin-polarised): 8 s on one H100 GPU.", "r²SCAN relaxation in a fixed cell (18 atoms, 49 k-points, spin-polarised, cell with vacuum, 5 steps): 7 s on one H100 GPU.", "r²SCAN single point, 2 runs (spin-polarised, cell with vacuum): 2.8 min (18 atoms, 121 k-points) and 11 min (36 atoms, 66 k-points) on 16 vCPUs (AMD EPYC).", "r²SCAN relaxation in a fixed cell, 2 runs (36 atoms, 28 k-points, spin-polarised, cell with vacuum): 17 min (6 steps) and 19 min (8 steps) on 16 vCPUs (AMD EPYC).", "Together these used 22 vCPU-hours and 14 s of an H100.", "These runs were for 6 cuts of its faces together."]}}